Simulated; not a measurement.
{"formula": "Sr2AgGa3Sn4", "space_group": "P-4m2", "property": "optical response and colour of a metal", "method": {"name": "r²SCAN", "program": "dft", "known_error": "In our tests on 21 metals, its reflectance near 633 nm missed the measured one by 4 percentage points in the median, but by 19 to 28 in copper, TiN and AuAl₂, and in an earlier test by 38 in VN."}, "notes": ["The spectrum is that of independent particles, without local fields or spin–orbit coupling. The free electrons' damping isn't calculated, but taken as 0.1 eV. The transitions between bands are smeared by 0.1 eV, and their lifetimes, which would smooth peaks and dips, are left out.", "A reflectance is a flat surface's at normal incidence, and the colour is that of its mirror reflection in daylight. They and ε are means over polarisations. The film is free-standing and has that mean ε, and the sunlight is AM1.5G. The sphere is far smaller than the wavelength, and a value for a range is a mean over photon energy. The dip is the lowest clear local minimum from 390 to 750 nm, and its place is only rough.", "The lowest plasmon is taken as the first energy at which ε₁ rises through zero with an ε₂ under 2, or under 5 if that zero is sharp. The strongest peak of energy loss can lie far higher. Over 8 eV ε₁ often grazes zero, so the plasmon can be many eV wide, and another zero could have counted. Its energy hasn't been tested against measurement.", "The remaining notes are on the crystal's structure and ground state.", "r²SCAN puts grey tin, the reference for Sn, about 0.1 eV per atom too far below white tin, the metal (against the real difference in Mehl et al., arXiv:2010.07168). So a metal's formation energy can be about 0.1 eV too high for each Sn atom, as our fit to measured intermetallics also finds, with a wide scatter. That changes its energy above the hull only where elemental Sn is a competing phase."], "structure": {"cell": {"a": 4.92, "c": 10.771}, "sites": [["Sr", "2g", 0, 0.5, 0.2362], ["Ag", "1a", 0, 0, 0], ["Ga", "1b", 0.5, 0.5, 0], ["Ga", "2g", 0, 0.5, 0.6259], ["Sn", "1c", 0.5, 0.5, 0.5], ["Sn", "1d", 0, 0, 0.5], ["Sn", "2g", 0, 0.5, 0.8719]], "relaxed_in": "r²SCAN", "starting_structure": "a calculated one from the Alexandria database"}, "values": {"unscreened_plasma_energy_of_free_electrons_eV": 4.95, "least_unscreened_plasma_energy_over_polarisations_eV": 1.65, "polarisation_of_plasmon_and_onset": "across c", "lowest_plasmon_eV": 12.13, "interband_onset_eV": null, "reflectance_percent": {"450 nm": 59, "550 nm": 62, "633 nm": 59, "650 nm": 58}, "permittivity_at_633_nm": {"ε1": 3.8, "ε2": 29}, "dip_in_reflectance": {"wavelength_nm": 480, "reflectance_percent": 57}, "interband_ε2": {"0.5 eV": 46, "0.75 eV": 28, "1 eV": 17, "1.25 eV": 13, "1.5 eV": 17, "2 eV": 30, "3 eV": 18, "5 eV": 4.7}, "colour_CIELAB": {"L*": 82, "a*": 0, "b*": 1, "C*": 1}, "sunlight_absorbed_by_an_opaque_piece_percent": 38, "daylight_through_a_10_nm_film_percent": 17, "width_of_hyperbolic_range_eV": 0.33, "absorption_of_a_small_sphere_in_water_um2_per_um3": {"400 to 700 nm": 12, "700 to 1350 nm": 4.9}, "mean_interband_ε2_from_800_to_2500_nm": 22}, "ground_state": {"method": "r²SCAN", "program": "dft", "energy_above_hull_meV_per_atom": 71, "magnetic_order": "none"}, "notes_on_the_results": {"notes": ["The free electrons' plasma energy is 4.95 eV (5.9 across c and 1.7 along c). The plasmon is given for light polarised across c, where the crystal conducts best. That polarisation's ε₁ first rises through zero at 1.61 eV, but with an ε₂ of 19 that is too damped to count as a plasmon. The lowest zero that is sharp, or has little loss, is the plasmon at 12.13 eV.", "Up to 8 eV, the mean ε₂ of the transitions between bands has a local peak of 30 at 2.0 eV. For light polarised across c, the ε₂ of the transitions between bands is already over 1 at 0.3 eV, the lowest energy that is looked at, so no onset is given. A clear window, in which it stays under 1 just above the plasmon, is looked for only where the plasmon lies under 5 eV.", "At 633 nm, by axis, ε is −1.0 + 27i across c and 13 + 34i along c.", "The absorption of a small sphere of it in water has no strong, clear peak between 0.5 and 5 eV, but rises to 101 μm² per μm³ by 5 eV. The sphere's plasmon needs ε₁ near −3.5 and a small ε₂.", "From 0.91 eV to 1.24 eV the crystal is hyperbolic: ε₁ is negative for one polarisation and positive for another, and in both larger in size than ε₂. The loss matters least at 1.01 eV, where ε is −35 + 24i across c and 16 + 11i along c. Its lower end is set by the positive ε₁, and just beyond it ε is 12 + 12i along c. Its upper end is set by the negative ε₁, and just beyond it ε is −16 + 16i across c."]}, "run_times": {"this_property": ["r²SCAN single point with independent-particle optics (10 atoms, 256 k-points, 128-point k-mesh for the optics, 151 bands, k·p interpolation between the k-points): 2.7 min on 4 vCPUs (Intel Xeon)."]}}